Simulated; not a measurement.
{"formula": "Rb2B12H12", "space_group": "Fm-3", "property": "Seebeck coefficient against doping and temperature", "of": {"carriers": "electrons"}, "method": {"name": "Boltzmann equation at a constant relaxation time, on r²SCAN's bands with spin–orbit coupling", "program": "The DFT code and BoltzTraP2 26.3.1", "known_error": "In our only tests with gaps over 1 eV in r²SCAN, on three oxides and TiCoSb, whose gaps reach 2.2 eV, it fell short of all 14 measured coefficients, typically by a third."}, "notes": ["BoltzTraP2 interpolated the bands from 50 k-points that symmetry leaves distinct, and misses further points near the edges by about 4 meV.", "Each mass is that of one parabolic band with as many electrons and the same conductivity or Seebeck coefficient.", "While one sign of carrier conducts, the coefficient depends on how the relaxation time changes with energy, and not on its length. The second set of values has scattering in proportion to the density of states, which in doped crystals missed measurements by more, nearly always falling short, and sometimes had the wrong sign.", "The highest power factor is sought among the dopings of 10¹⁷ to 10²¹ per cm³ that give the coefficient the carriers' own sign, and leave the Fermi level within 0.5 eV of the gap.", "Doping only moves the Fermi level in the static crystal's bands, which is crude at 10²¹ per cm³. Phonon drag and polarons are left out, and whether the crystal can be so doped or so heated isn't calculated.", "The remaining notes are on the crystal's structure and ground state.", "The gap in r²SCAN is typically 20 to 30% too narrow, by our tests."], "caution": "Some of these results are doubtful; see the notes after them.", "structure": {"cell": {"a": 10.843}, "sites": [["Rb", "8c", 0.25, 0.25, 0.25], ["B", "48h", 0, 0.0816, 0.1326], ["H", "48h", 0, 0.1384, 0.2273]], "relaxed_in": "r²SCAN", "starting_structure": "a measured one from the Crystallography Open Database"}, "values": {"net_doping_per_cm3": [1e+18, 1e+19, 1e+20, 1e+21], "seebeck_coefficient_microvolt_per_K": {"300 K": [-418, -226, -76, null], "600 K": [-509, -313, -135, null], "900 K": [-562, -365, -178, null]}, "seebeck_coefficient_with_scattering_by_density_of_states_microvolt_per_K": {"300 K": [-368, -182, -50, null], "600 K": [-459, -264, -95, null], "900 K": [-510, -313, -131, null]}, "conductivity_over_relaxation_time_1e18_per_ohm_m_s": {"300 K": [0.049, 0.49, 4.7, null], "600 K": [0.048, 0.48, 4.6, null], "900 K": [0.046, 0.46, 4.4, null]}, "fermi_level_above_the_conduction_band_bottom_eV": {"300 K": [-0.06, 0.01, 0.13, null], "600 K": [-0.18, -0.05, 0.12, null], "900 K": [-0.31, -0.13, 0.09, null]}, "conductivity_mass_in_electron_masses": {"300 K": [0.57, 0.57, 0.6, null], "600 K": [0.59, 0.59, 0.61, null], "900 K": [0.61, 0.62, 0.63, null]}, "seebeck_mass_in_electron_masses": {"300 K": [0.56, 0.56, 0.57, null], "600 K": [0.56, 0.56, 0.57, null], "900 K": [0.57, 0.57, 0.57, null]}, "highest_power_factor_over_relaxation_time_1e10_W_per_m_K2_s": {"300 K": 3.1, "600 K": 8.4, "900 K": 15}, "doping_at_that_power_factor_per_cm3": {"300 K": 4e+19, "600 K": 1e+20, "900 K": 2e+20}, "seebeck_coefficient_at_that_power_factor_microvolt_per_K": {"300 K": -129, "600 K": -138, "900 K": -141}, "gap_of_these_bands_eV": 6.02}, "ground_state": {"method": "r²SCAN", "program": "dft", "energy_above_hull_meV_per_atom": 0, "magnetic_order": "none"}, "notes_on_the_results": {"notes": ["The bands have a gap of 6.02 eV, against a gap of 6.02 eV without spin–orbit coupling.", "Within 0.3 eV of their bottom, the conduction bands have minima at Γ (one valley).", "A null Seebeck coefficient at one doping is where the Fermi level would lie over 0.5 eV beyond the gap, which wasn't calculated."]}, "run_times": {"this_property": ["r²SCAN+SOC single point with band energies, 3 runs (26 atoms, 3×3×3 k-mesh): from 7 s (bands at 11 k-points) to 20 s (bands at 72 k-points) on 16 vCPUs (AMD EPYC), summing to 35 s.", "BoltzTraP2, band interpolation and Boltzmann transport (26 atoms, 11 bands, 50 irreducible k-points): 6 s on 4 vCPUs (AMD EPYC).", "BoltzTraP2, band interpolation and search for valleys (26 atoms, 11 bands, 50 irreducible k-points): 4 s on 4 vCPUs (AMD EPYC).", "Together these used 10 vCPU-minutes."]}}